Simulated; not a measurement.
{"fragment": "NHNH", "formula": "H2N2", "face": "Rh(100)", "about": "Part of a network of reactions for the thermal atomic layer deposition of Rh on itself. The slab was cut from the crystal at rev-vdW-DF2's lattice (a = 3.811 Å), and is 7.6 Å thick, with its lowest 60% of atoms held. In rev-vdW-DF2 its surface energy is 14% above that of the lowest face that was tried, (111). In rev-vdW-DF2's tests of this slab with Cl, CO and an adatom, a finer k-mesh than the energies' moved an energy of adsorption by up to 0.01 eV (0.6%), a wider cell (where the site was the same) by 0.007 eV (0.4%), and more held layers by 0.02 eV (1.1%), where the percentages are of those energies' mean size.", "method": "Plane-wave PAW DFT. rev-vdW-DF2 made the structures and vibrations, from starts that learned potentials proposed, and r²SCAN+rVV10, optB88-vdW and RPBE are single points on those structures. optB88-vdW is close kin to rev-vdW-DF2, so their agreement shows little, and RPBE has no dispersion, so it binds large fragments too weakly. A star marks what is adsorbed. Each fragment is alone in its cell on a clean face, where a film that grows is crowded and rough. Energies are electronic, with no zero-point energy unless they say so. The slab is Rh80, with its lowest 48 atoms held, in a cell of 1.16 nm² by 22.5 Å, with a dipole correction. Its k-mesh is 2×2 shifted for structures and 3×3 for energies, which are extrapolated from a Gaussian smearing of 0.2 eV. Each energy had a search for lower electronic states. rev-vdW-DF2's also tested for a magnet, and the other methods have spin only where it found one. Free molecules and solids were relaxed in rev-vdW-DF2 too, in cells and meshes of their own, and each method has one cutoff for them and the slab. Atoms count as bonded within 1.22 times the sum of their covalent radii plus 0.1 Å, and hollows of different stacking aren't told apart. Wavenumbers are with the slab held still, so by the reduced mass the stretch of a bond to one of its atoms is too low, by up to about half where that atom is much the lighter.", "search": "The learned potential PET-MAD relaxed 40 starts, which were made by docking it at random sites. It then tried 16 changes to the lowest. Another learned potential relaxed 96 more starts. DFT relaxed 2 of the proposed structures.", "known_errors": ["Against 9 binding energies of H, O and small molecules on Ru, Rh and Ir, derived from measurements, the mean absolute error was 0.33 eV (29% of the mean size) in rev-vdW-DF2, 0.49 (43%) in r²SCAN+rVV10, 0.33 (29%) in optB88-vdW and 0.29 (25%) in RPBE. In rev-vdW-DF2, all of them were too strong. RPBE's error is mostly that of NH₃ and two alkanes, which it binds too weakly or not at all. In rev-vdW-DF2, 7 differences between them of over 0.2 eV (0.61 on average) were 25% off, and 100% had the right sign. So rev-vdW-DF2 missed our pass mark (0.2 eV and 25%, with differences under 50% off and 85% right in sign). Trends between faces are barely tested. No measured case had a halogen, a precursor or a large ligand, or was on Mo or a compound.", "A random 75 early fragments were searched again, about three times as hard and from another seed. In rev-vdW-DF2 that found a state over 0.1 eV lower (3% of a mean formation energy) in 6 of them, by at most 0.8 eV. The larger ones among them had had about 50 to 65 starts on PET-MAD, where later ones have 112."], "adsorption_energy_eV": {"reaction": "NHNH(g) → NHNH*", "rev-vdW-DF2": -3.13, "r²SCAN+rVV10": -3.47, "optB88-vdW": -3.05, "RPBE": -2.11, "range": "1.36 eV, 46% of their mean size (0.42 eV without RPBE)", "signs": "agree"}, "formation_energy_eV": {"reaction": "2 NH3(g) → NHNH* + 2 H2(g)", "rev-vdW-DF2": 0.12, "r²SCAN+rVV10": 0.11, "optB88-vdW": 0.13, "RPBE": 1.14, "range": "1.03 eV, 275% of their mean size (0.02 eV without RPBE)", "signs": "agree"}, "desorption": {"about": "Whole, by detailed balance with an ideal gas, assuming that every collision sticks with no barrier, on 15 sites a nm². It may react sooner. The adsorbate's atoms vibrate harmonically on a rigid slab, with imaginary modes and those under 50 cm⁻¹ raised to that, which understates the entropy of what is loosely bound.", "°C": [200, 300, 400], "rev-vdW-DF2_zero_point_change_on_adsorbing_eV": 0.09, "free_energy_of_adsorption_at_10_Pa_eV": {"rev-vdW-DF2": [-1.77, -1.49, -1.22], "r²SCAN+rVV10": [-2.11, -1.84, -1.57], "optB88-vdW": [-1.68, -1.41, -1.14], "RPBE": [-0.75, -0.48, -0.21]}, "log10_rate_constant_per_s": {"rev-vdW-DF2": [-14.6, -9.0, -5.1], "r²SCAN+rVV10": [-18.3, -12.0, -7.7], "optB88-vdW": [-13.8, -8.3, -4.5], "RPBE": [-3.8, -0.1, 2.5], "range": [14.5, 11.9, 10.2], "range_without_RPBE": [4.5, 3.7, 3.2]}}, "in_rev-vdW-DF2": {"bonded": "N to 2 Rh (×2)", "bonds_to_the_slab_Å": {"N1–Rh(s)": [2.06, 2.06], "N3–Rh(s)": [2.06, 2.06]}, "own_bonds_Å": {"N1–H2": 1.03, "N1–N3": 1.41, "N3–H4": 1.03}, "bader_charge_e": -0.44, "bader_charges_e": {"N1": -0.61, "H2": 0.39, "N3": -0.61, "H4": 0.39}, "work_function_eV": {"clean": 5.37, "with_it": 4.69}, "d_band_centre_of_the_bonded_atoms_when_clean_eV": -1.69, "largest_move_of_a_slab_atom_Å": 0.09, "wavenumbers_cm-1": "279 355 413 448 511 664 694 929 1187 1327 3321 3339", "poses_and_their_eV_above_it_on_the_structures_mesh": [["N to 2 Rh (×2)", 0.0], ["N to 2 Rh (×2)", 0.62]], "structure_Å": "N1 0.00 0.00 1.46; H2 0.00 0.39 2.41; N3 0.00 -1.41 1.46; H4 0.00 -1.80 2.41; Rh(s) -1.38 0.65 0.08; Rh(s) 1.38 0.65 0.08; Rh(s) -1.38 -2.06 0.08; Rh(s) 1.38 -2.06 0.08"}, "run_times": ["a search for a fragment's poses with the learned potential PET-MAD (84 atoms): 294 s on 16 vCPUs (Intel Xeon).", "relaxations with a learned potential, and not DFT (84 atoms): 12 s on one shared H100.", "rev-vdW-DF2 relaxation of a slab, 3 runs (80 to 84 atoms): 67 to 77 s each on 16 vCPUs (AMD EPYC, Intel Xeon).", "rev-vdW-DF2 single point on a slab, with a search for lower electronic states, 3 runs (80 to 84 atoms): 26 to 531 s each on 16 vCPUs (AMD EPYC).", "r²SCAN+rVV10 single point on a slab, with a search for lower electronic states, 2 runs (80 to 84 atoms): 182 to 309 s each on 16 vCPUs (AMD EPYC, Intel Xeon).", "optB88-vdW single point on a slab, with a search for lower electronic states, 2 runs (80 to 84 atoms): 64 to 98 s each on 16 vCPUs (AMD EPYC, Intel Xeon).", "RPBE single point on a slab, with a search for lower electronic states, 2 runs (80 to 84 atoms): 41 to 71 s each on 16 vCPUs (AMD EPYC, Intel Xeon).", "rev-vdW-DF2 force constants of an adsorbate by finite differences in the DFT code (84 atoms): 439 s on 16 vCPUs (AMD EPYC)."]}